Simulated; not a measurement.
{"subject": "Diffusion of Au along the Σ5 (310)[001] symmetric tilt boundary of Mo (bcc)", "series": ["Solutes and the host's own atoms diffusing along the Σ5 (310)[001] symmetric tilt boundary of Mo (bcc), in which the moving element changes", "Diffusion of Au along grain boundaries of Mo (bcc), in which the boundary changes", "Diffusion of Au along the Σ5 (310)[001] symmetric tilt boundary of metals, in which the host changes"], "method": "Plane-wave PAW r²SCAN, at a cutoff of 450 eV, with no spin–orbit coupling, zero-point energy, tunnelling or entropy. The periodic cell has 130 sites and one defect, 9.3 Å from its images. Its size is fixed, as are the atoms at its second boundary, 13.2 Å away. The perfect crystal's cell has 128 sites, and meshes that are about as dense. A learned potential proposed the defect's forms and the hops between them, some of several atoms at once, within about 4.5 Å of the boundary. An optimiser of ours then relaxed on r²SCAN's forces the forms that might be lowest, and the forms and saddles of the lowest routes, aiming at 0.03 eV/Å, on 5 k-points and with a Gaussian smearing of 0.25 eV. Those runs had no spin. It passed by those of the host's hops that the potential, corrected by the case's DFT results, put about 0.3 eV or more under their route's top. Hops in which atoms pass from site to site in a ring round the cell were left out. Each relaxed hop was traced from end to end, in steps that move no atom by more than about 1 Å, so a short one may have no points but its ends and its top. No frequencies were calculated. Each energy is a single point on 26 k-points, with a search for lower electronic states, extrapolated from a smearing of 0.15 eV. There the program solves a few k-points and interpolates to the rest, and the search's trials take a coarser mesh. The other methods are such single points on r²SCAN's deciding structures, on 26 k-points, scaled to their own volume of Mo: PBEsol (330 eV, lengths × 0.9932) and RPBE (330 eV, lengths × 1.008). Lengths, charges and moments are r²SCAN's. A route is a chain of hops that carries Au on without end, at least partly along the named direction, and its migration barrier is its highest point over that defect's lowest form. A guest and its vacancy or extra atom travel together, within about half the cell's width, so routes on which they part are left out. Each activation energy counts from the lowest state in its own cell, so where the boundary binds the mover it can have a higher one than the crystal and still carry more. An activation energy adds the cost of forming that defect from the lowest state of Au in the same cell, with the host's atoms taken from or given to the perfect crystal.", "known_errors": "In random cases without a gap, a second search, twice as hard and on another potential, changed the easiest direction's value by 0.03 eV on average (2% of the mean value), and by over 0.1 eV in 4 of 32, and the other direction's by 0.02 eV on average (1% of the mean value), and by over 0.1 eV in 3 of 32. In tests, mostly of metals' grain boundaries, a new search in a cell of about twice the area changed the easiest direction's value by 0.15 eV on average (8% of the mean value), and by over 0.1 eV in 7 of 12, and the other direction's by 0.13 eV on average (6% of the mean value), and by over 0.1 eV in 3 of 11. One ordered boundary or interface at 0 K isn't a real one, which is more disordered and has many routes.", "lab_check": "This sort missed its lab check, of activation energies in metals. Differences between guests in one metal were off by 0.41 eV, or 148% of their measured size. Differences between metals' self-diffusion were off by 0.50 eV, or 54% of their measured size. Most guests' measurements are of the triple product, which includes segregation, and were compared with the route's top over the guest in the perfect crystal. The median of three of our higher-energy boundaries stood for a polycrystal. Each was taken in its easiest direction, though a real polycrystal needs the harder ones too.", "clean_boundary": {"method": "r²SCAN", "crystal": "bcc", "sigma": 5, "disorientation_deg": 36.87, "energy_J_m2": 1.835, "excess_volume_A": 0.24, "work_of_separation_J_m2": 4.91, "roomiest_hole_radius_A": 2.19, "roomiest_hole_radius_in_the_bulk_A": 1.76, "repeat_in_coincidence_cells": 1, "found_by": "A search of 1,734 trials on interatomic potentials, ranked by the learned PET-MAD, varied the grains' slide, the boundary's number of atoms and its repeat, at the crystal's composition. r²SCAN relaxed the lowest candidates, and this is the lowest of those that ended soundly, or the simplest that ties with it."}, "doubts": ["Some of these results are doubtful; see the notes after them."], "in_the_perfect_crystal": [{"defect": "Au on a site", "searched": {"PET-MAD": {"starts": 5, "forms": 1}, "r²SCAN": {"forms": 1}}, "forms": [{"form": "A", "Au": {"neighbours_A": {"Mo": [2.8, 2.8, 2.8, 2.8, 2.8, 2.8, 2.8, 2.8, 3.11, 3.11, 3.11, 3.11, 3.11, 3.11]}, "next_atom_beyond_those_A": 4.46, "Voronoi_volume_A3": 16.3, "from_the_nearest_Mo_site_A": 0.0, "Bader_charge_e": -1.15}, "over_the_lowest_form_eV": {"r²SCAN": 0.0}}], "lowest_form_over_the_lowest_state_of_Au_here_eV": {"r²SCAN": 0.0, "PBEsol": 0.0, "RPBE": 0.0}}, {"defect": "Au in place of Mo, with one Mo vacancy", "searched": {"PET-MAD": {"starts": 25, "forms": 6, "paths": 15}, "r²SCAN": {"forms": 2, "paths": 2}}, "forms": [{"form": "A", "Au": {"neighbours_A": {"Mo": [2.73, 2.73, 2.73, 2.85, 2.85, 2.86, 2.95, 2.95, 2.95, 3.01, 3.29, 3.29, 3.29]}, "next_atom_beyond_those_A": 4.22, "Voronoi_volume_A3": 18.1, "from_the_nearest_Mo_site_A": 0.28, "Bader_charge_e": -1.07}, "emptiest_Mo_site_before_it_was_emptied": {"neighbours_A": {"Mo": [2.73, 2.73, 2.73, 2.73, 2.73, 2.73, 2.73, 2.73, 3.15, 3.15, 3.15, 3.15, 3.15, 3.15]}, "next_atom_beyond_those_A": 4.46, "Voronoi_volume_A3": 15.6}, "nearest_atom_to_that_site_now_A": 2.45, "Au_to_that_A": 2.45, "over_the_lowest_form_eV": {"r²SCAN": 0.0}}, {"form": "B", "Au": {"neighbours_A": {"Mo": [2.79, 2.8, 2.8, 2.8, 2.8, 2.8, 2.81, 2.81, 3.09, 3.09, 3.09, 3.1, 3.13, 3.13]}, "next_atom_beyond_those_A": 4.44, "Voronoi_volume_A3": 16.4, "from_the_nearest_Mo_site_A": 0.03, "Bader_charge_e": -1.14}, "emptiest_Mo_site_before_it_was_emptied": {"neighbours_A": {"Mo": [2.73, 2.73, 2.73, 2.73, 2.73, 2.73, 2.73, 2.73, 3.15, 3.15, 3.15, 3.15, 3.15, 3.15]}, "next_atom_beyond_those_A": 4.46, "Voronoi_volume_A3": 15.6}, "nearest_atom_to_that_site_now_A": 2.68, "Au_to_that_A": 4.43, "over_the_lowest_form_eV": {"r²SCAN": 0.69}}], "lowest_form_over_the_lowest_state_of_Au_here_eV": {"r²SCAN": 2.37, "PBEsol": 2.31, "RPBE": 2.1}, "main_hops": [{"hop": 1, "between_forms": ["A", "A"], "atoms_that_move_A": [["Au", 2.17]], "Au_at_the_top": {"neighbours_A": {"Mo": [2.7, 2.7, 2.7, 2.7, 2.7, 2.7]}, "next_atom_beyond_those_A": 3.37, "Voronoi_volume_A3": 19.7, "Bader_charge_e": -0.93}, "top_over_its_two_ends_eV": {"r²SCAN": [0.65, 0.65]}, "top_over_the_lowest_form_eV": {"r²SCAN": 0.65}}, {"hop": 2, "between_forms": ["A", "B"], "atoms_that_move_A": [["Mo", 2.68]], "Mo_at_the_top": {"neighbours_A": {"Mo": [2.64, 2.64, 2.64, 2.72, 2.72, 2.81, 3.15, 3.15], "Au": [2.93]}, "next_atom_beyond_those_A": 3.61, "Voronoi_volume_A3": 18.9, "Bader_charge_e": 0.18}, "top_over_its_two_ends_eV": {"r²SCAN": [1.45, 0.76]}, "top_over_the_lowest_form_eV": {"r²SCAN": 1.45}}], "lowest_route_in_any_direction": {"hops_in_a_repeat": 7, "repeat_A": 2.74, "highest_hop": 2, "migration_barrier_eV": {"r²SCAN": 1.45, "PBEsol": 1.35, "RPBE": 1.3}}}, {"defect": "Au as an interstitial, or on a site beside an interstitial Mo atom", "not_calculated": "The learned potential put this defect's forms, and any routes that it found, over 1 eV above another's."}], "at_the_boundary": [{"defect": "Au on a site", "searched": {"PET-MAD": {"starts": 21, "forms": 5}, "r²SCAN": {"forms": 2}}, "forms": [{"form": "A", "Au": {"height_A": 0.0, "neighbours_A": {"Mo": [2.66, 2.66, 2.82, 2.82, 2.95, 2.96, 2.99, 2.99, 3.13, 3.14, 3.26, 3.27, 3.38, 3.38]}, "next_atom_beyond_those_A": 4.02, "Voronoi_volume_A3": 18.0, "from_the_nearest_Mo_site_A": 0.23, "Bader_charge_e": -1.06}, "over_the_lowest_form_eV": {"r²SCAN": 0.0}}], "lowest_form_over_the_lowest_state_of_Au_here_eV": {"r²SCAN": 0.0, "PBEsol": 0.0, "RPBE": 0.0}}, {"defect": "Au in place of Mo, with one Mo vacancy", "searched": {"PET-MAD": {"starts": 167, "forms": 163, "paths": 687}, "r²SCAN": {"forms": 25, "paths": 12, "further_tops_looked_at": 13}}, "forms": [{"form": "A", "Au": {"height_A": 0.44, "neighbours_A": {"Mo": [2.8, 2.87, 2.89, 2.91, 2.93, 3.06, 3.07, 3.21, 3.24, 3.29, 3.38, 3.5]}, "next_atom_beyond_those_A": 3.61, "Voronoi_volume_A3": 21.3, "from_the_nearest_Mo_site_A": 0.8, "Bader_charge_e": -0.84}, "emptiest_Mo_site_before_it_was_emptied": {"height_A": 1.19, "neighbours_A": {"Mo": [2.53, 2.63, 2.63, 2.64, 2.73, 2.77, 3.09, 3.09, 3.12, 3.15, 3.15, 3.2, 3.32]}, "next_atom_beyond_those_A": 3.95, "Voronoi_volume_A3": 16.4}, "nearest_atom_to_that_site_now_A": 1.77, "Au_to_that_A": 1.77, "over_the_lowest_form_eV": {"r²SCAN": 0.0}}, {"form": "B", "Au": {"height_A": 0.04, "neighbours_A": {"Mo": [2.66, 2.75, 2.8, 2.95, 2.98, 3.0, 3.09, 3.12, 3.18, 3.19, 3.21, 3.23, 3.25]}, "next_atom_beyond_those_A": 4.19, "Voronoi_volume_A3": 19.6, "from_the_nearest_Mo_site_A": 0.09, "Bader_charge_e": -1.04}, "emptiest_Mo_site_before_it_was_emptied": {"height_A": 1.19, "neighbours_A": {"Mo": [2.53, 2.63, 2.63, 2.64, 2.73, 2.77, 3.09, 3.09, 3.12, 3.15, 3.15, 3.2, 3.32]}, "next_atom_beyond_those_A": 3.95, "Voronoi_volume_A3": 16.4}, "nearest_atom_to_that_site_now_A": 2.3, "Au_to_that_A": 2.54, "over_the_lowest_form_eV": {"r²SCAN": 0.09}}, {"form": "C", "Au": {"height_A": 0.35, "neighbours_A": {"Mo": [2.8, 2.82, 2.93, 2.94, 2.95, 2.96, 2.98, 3.06, 3.19, 3.2, 3.33]}, "next_atom_beyond_those_A": 3.7, "Voronoi_volume_A3": 20.7, "from_the_nearest_Mo_site_A": 0.7, "Bader_charge_e": -0.92}, "emptiest_Mo_site_before_it_was_emptied": {"height_A": 2.11, "neighbours_A": {"Mo": [2.63, 2.64, 2.7, 2.72, 2.73, 2.74, 2.77, 2.99, 3.12, 3.15, 3.15, 3.15, 3.17]}, "next_atom_beyond_those_A": 3.95, "Voronoi_volume_A3": 16.0}, "nearest_atom_to_that_site_now_A": 2.02, "Au_to_that_A": 2.02, "over_the_lowest_form_eV": {"r²SCAN": 0.28}}, {"form": "D", "Au": {"height_A": 1.51, "neighbours_A": {"Mo": [2.69, 2.7, 2.71, 2.74, 2.8, 2.87, 2.87, 2.88, 2.91]}, "next_atom_beyond_those_A": 3.54, "Voronoi_volume_A3": 18.7, "from_the_nearest_Mo_site_A": 0.63, "Bader_charge_e": -1.09}, "emptiest_Mo_site_before_it_was_emptied": {"height_A": 3.11, "neighbours_A": {"Mo": [2.63, 2.7, 2.72, 2.72, 2.73, 2.73, 2.74, 2.75, 3.14, 3.15, 3.15, 3.15, 3.17, 3.29]}, "next_atom_beyond_those_A": 4.32, "Voronoi_volume_A3": 15.6}, "nearest_atom_to_that_site_now_A": 2.13, "Au_to_that_A": 2.13, "over_the_lowest_form_eV": {"r²SCAN": 0.43}}, {"form": "E", "Au": {"height_A": 1.97, "neighbours_A": {"Mo": [2.72, 2.76, 2.76, 2.8, 2.86, 2.88, 2.9, 2.92, 2.94, 3.08, 3.14, 3.2, 3.28]}, "next_atom_beyond_those_A": 3.95, "Voronoi_volume_A3": 17.2, "from_the_nearest_Mo_site_A": 0.19, "Bader_charge_e": -1.15}, "emptiest_Mo_site_before_it_was_emptied": {"height_A": 1.19, "neighbours_A": {"Mo": [2.53, 2.63, 2.63, 2.64, 2.73, 2.77, 3.09, 3.09, 3.12, 3.15, 3.15, 3.2, 3.32]}, "next_atom_beyond_those_A": 3.95, "Voronoi_volume_A3": 16.4}, "nearest_atom_to_that_site_now_A": 2.21, "Au_to_that_A": 4.91, "over_the_lowest_form_eV": {"r²SCAN": 0.77}}, {"form": "F", "Au": {"height_A": 1.24, "neighbours_A": {"Mo": [2.59, 2.69, 2.71, 2.73, 2.78, 2.79, 2.99, 3.06, 3.1, 3.13, 3.34, 3.43]}, "next_atom_beyond_those_A": 3.97, "Voronoi_volume_A3": 17.5, "from_the_nearest_Mo_site_A": 0.12, "Bader_charge_e": -1.16}, "emptiest_Mo_site_before_it_was_emptied": {"height_A": 2.11, "neighbours_A": {"Mo": [2.63, 2.64, 2.7, 2.72, 2.73, 2.74, 2.77, 2.99, 3.12, 3.15, 3.15, 3.15, 3.17]}, "next_atom_beyond_those_A": 3.95, "Voronoi_volume_A3": 16.0}, "nearest_atom_to_that_site_now_A": 1.54, "Au_to_that_A": 3.14, "host_atoms_well_off_their_sites": 1, "over_the_lowest_form_eV": {"r²SCAN": 0.83}}], "lowest_form_over_the_lowest_state_of_Au_here_eV": {"r²SCAN": 1.6, "PBEsol": 1.56, "RPBE": 1.36}, "main_hops": [{"hop": 1, "between_forms": ["C", "E"], "atoms_that_move_A": [["Mo", 2.06], ["Au", 1.87]], "Au_at_the_top": {"height_A": 1.18, "neighbours_A": {"Mo": [2.78, 2.8, 2.82, 2.84, 2.85, 2.86, 2.93, 3.11, 3.35, 3.37, 3.44]}, "next_atom_beyond_those_A": 3.59, "Voronoi_volume_A3": 19.7, "Bader_charge_e": -0.97}, "top_over_its_two_ends_eV": {"r²SCAN": [1.12, 0.63]}, "top_over_the_lowest_form_eV": {"r²SCAN": 1.4}}, {"hop": 2, "between_forms": ["one that isn't listed", "one that isn't listed"], "atoms_that_move_A": [["Mo", 2.54], ["Mo", 1.12]], "Mo_at_the_top": {"height_A": 2.35, "neighbours_A": {"Mo": [2.56, 2.7, 2.75, 2.78, 2.83, 2.84, 2.86], "Au": [2.72]}, "next_atom_beyond_those_A": 3.21, "Voronoi_volume_A3": 18.2, "Bader_charge_e": 0.16}, "top_over_the_lowest_form_eV": {"r²SCAN": 1.63}}, {"hop": 3, "between_forms": ["F", "D"], "atoms_that_move_A": [["Mo", 2.58], ["Mo", 1.22]], "Mo_at_the_top": {"height_A": 2.4, "neighbours_A": {"Mo": [2.62, 2.65, 2.68, 2.72, 2.82, 2.87, 2.94], "Au": [2.67]}, "next_atom_beyond_those_A": 3.31, "Voronoi_volume_A3": 18.1, "Bader_charge_e": 0.16}, "top_over_its_two_ends_eV": {"r²SCAN": [0.84, 1.24]}, "top_over_the_lowest_form_eV": {"r²SCAN": 1.67}}], "lowest_route_along_[001]": {"hops_in_a_repeat": 20, "repeat_A": {"[001]": 1.57, "[1-30]": 4.98}, "highest_hop": 3, "migration_barrier_eV": {"r²SCAN": 1.67, "PBEsol": 1.59, "RPBE": 1.57}}, "lowest_route_along_[1-30]": {"hops_in_a_repeat": 20, "repeat_A": {"[001]": 1.57, "[1-30]": 4.98}, "highest_hop": 3, "migration_barrier_eV": {"r²SCAN": 1.67, "PBEsol": 1.59, "RPBE": 1.57}}}, {"defect": "Au as an interstitial, or on a site beside an interstitial Mo atom", "searched": {"PET-MAD": {"starts": 161, "forms": 47, "paths": 1237}, "r²SCAN": {"forms": 13, "paths": 14, "further_tops_looked_at": 30}}, "forms": [{"form": "A", "Au": {"height_A": 1.18, "neighbours_A": {"Mo": [2.7, 2.73, 2.74, 2.78, 2.8, 2.82, 3.02, 3.05, 3.05, 3.15, 3.22, 3.29, 3.44]}, "next_atom_beyond_those_A": 3.84, "Voronoi_volume_A3": 17.7, "from_the_nearest_Mo_site_A": 0.17, "Bader_charge_e": -1.07}, "Mo_atom_farthest_off_a_site": {"height_A": 0.06, "neighbours_A": {"Mo": [2.43, 2.44, 2.5, 2.53, 2.85, 2.85, 2.85, 2.9]}, "next_atom_beyond_those_A": 3.35, "Voronoi_volume_A3": 15.9, "from_the_nearest_Mo_site_A": 1.58}, "Au_to_that_A": 3.84, "host_atoms_well_off_their_sites": 3, "over_the_lowest_form_eV": {"r²SCAN": 0.0}}, {"form": "B", "Au": {"height_A": 1.06, "neighbours_A": {"Mo": [2.66, 2.75, 2.8, 2.91, 2.91, 2.92, 2.92, 3.09, 3.11, 3.18, 3.23, 3.25, 3.25]}, "next_atom_beyond_those_A": 3.84, "Voronoi_volume_A3": 18.2, "from_the_nearest_Mo_site_A": 0.25, "Bader_charge_e": -1.07}, "Mo_atom_farthest_off_a_site": {"height_A": 0.02, "neighbours_A": {"Mo": [2.41, 2.46, 2.49, 2.5, 2.75, 2.8, 2.98], "Au": [2.92]}, "next_atom_beyond_those_A": 3.27, "Voronoi_volume_A3": 15.7, "from_the_nearest_Mo_site_A": 1.64}, "Au_to_that_A": 2.92, "host_atoms_well_off_their_sites": 3, "over_the_lowest_form_eV": {"r²SCAN": 0.0}}, {"form": "C", "Au": {"height_A": 0.32, "neighbours_A": {"Mo": [2.61, 2.62, 2.66, 2.72, 2.74, 2.75, 2.91, 2.94, 2.95, 3.11, 3.24]}, "next_atom_beyond_those_A": 3.52, "Voronoi_volume_A3": 16.5, "from_the_nearest_Mo_site_A": 0.79, "Bader_charge_e": -1.14}, "Mo_atom_farthest_off_a_site": {"height_A": 0.27, "neighbours_A": {"Mo": [2.37, 2.51, 2.58, 2.62, 2.69], "Au": [2.62]}, "next_atom_beyond_those_A": 3.06, "Voronoi_volume_A3": 15.7, "from_the_nearest_Mo_site_A": 1.26}, "Au_to_that_A": 2.62, "host_atoms_well_off_their_sites": 2, "over_the_lowest_form_eV": {"r²SCAN": 0.07}}, {"form": "D", "Au": {"height_A": 0.37, "neighbours_A": {"Mo": [2.52, 2.53, 2.67, 2.69, 2.78, 2.8, 2.81, 2.9, 3.03, 3.07]}, "next_atom_beyond_those_A": 3.38, "Voronoi_volume_A3": 16.0, "from_the_nearest_Mo_site_A": 1.07, "Bader_charge_e": -1.18}, "Mo_atom_farthest_off_a_site": {"height_A": 0.58, "neighbours_A": {"Mo": [2.38, 2.47, 2.54, 2.64, 2.87, 2.94, 3.0], "Au": [2.53]}, "next_atom_beyond_those_A": 3.05, "Voronoi_volume_A3": 15.5, "from_the_nearest_Mo_site_A": 1.47}, "Au_to_that_A": 2.53, "host_atoms_well_off_their_sites": 1, "over_the_lowest_form_eV": {"r²SCAN": 0.3}}, {"form": "E", "Au": {"height_A": 1.27, "neighbours_A": {"Mo": [2.6, 2.68, 2.76, 2.8, 2.8, 2.83, 2.91, 2.97, 2.98, 2.99, 3.0, 3.08]}, "next_atom_beyond_those_A": 3.83, "Voronoi_volume_A3": 16.7, "from_the_nearest_Mo_site_A": 0.31, "Bader_charge_e": -1.15}, "Mo_atom_farthest_off_a_site": {"height_A": 0.34, "neighbours_A": {"Mo": [2.37, 2.41, 2.46, 2.53, 2.69, 2.69, 2.84, 2.86, 2.93]}, "next_atom_beyond_those_A": 3.12, "Voronoi_volume_A3": 14.1, "from_the_nearest_Mo_site_A": 1.7}, "Au_to_that_A": 4.9, "host_atoms_well_off_their_sites": 1, "over_the_lowest_form_eV": {"r²SCAN": 0.32}}, {"form": "F", "Au": {"height_A": 0.44, "neighbours_A": {"Mo": [2.54, 2.55, 2.58, 2.64, 2.67, 2.78, 2.86, 2.89, 2.93, 2.99]}, "next_atom_beyond_those_A": 3.61, "Voronoi_volume_A3": 15.5, "from_the_nearest_Mo_site_A": 1.42, "Bader_charge_e": -1.27}, "host_atoms_well_off_their_sites": 1, "over_the_lowest_form_eV": {"r²SCAN": 0.33}}, {"form": "G", "Au": {"height_A": 1.22, "neighbours_A": {"Mo": [2.46, 2.5, 2.65, 2.66, 2.67, 2.68, 2.81, 2.92, 2.93]}, "next_atom_beyond_those_A": 3.41, "Voronoi_volume_A3": 15.5, "from_the_nearest_Mo_site_A": 1.02, "Bader_charge_e": -1.25}, "Mo_atom_farthest_off_a_site": {"height_A": 0.37, "neighbours_A": {"Mo": [2.4, 2.51, 2.6, 2.61, 2.66, 2.75, 2.87], "Au": [2.46]}, "next_atom_beyond_those_A": 3.05, "Voronoi_volume_A3": 14.5, "from_the_nearest_Mo_site_A": 1.53}, "Au_to_that_A": 2.46, "host_atoms_well_off_their_sites": 1, "over_the_lowest_form_eV": {"r²SCAN": 0.35}}, {"form": "H", "Au": {"height_A": 0.13, "neighbours_A": {"Mo": [2.69, 2.76, 2.81, 2.87, 2.9, 2.94, 2.96, 3.0, 3.02, 3.22, 3.23, 3.28]}, "next_atom_beyond_those_A": 3.45, "Voronoi_volume_A3": 18.4, "from_the_nearest_Mo_site_A": 0.38, "Bader_charge_e": -1.0}, "Mo_atom_farthest_off_a_site": {"height_A": 0.98, "neighbours_A": {"Mo": [2.47, 2.47, 2.5, 2.51, 2.62, 2.73, 2.98]}, "next_atom_beyond_those_A": 3.23, "Voronoi_volume_A3": 15.9, "from_the_nearest_Mo_site_A": 1.33}, "Au_to_that_A": 3.23, "host_atoms_well_off_their_sites": 2, "over_the_lowest_form_eV": {"r²SCAN": 0.45}}, {"form": "I", "Au": {"height_A": 0.03, "neighbours_A": {"Mo": [2.72, 2.74, 2.9, 2.91, 2.94, 2.99, 3.02, 3.09, 3.09, 3.12, 3.2, 3.25, 3.34, 3.34, 3.35]}, "next_atom_beyond_those_A": 4.03, "Voronoi_volume_A3": 18.7, "from_the_nearest_Mo_site_A": 0.12, "Bader_charge_e": -0.97}, "Mo_atom_farthest_off_a_site": {"height_A": 0.19, "neighbours_A": {"Mo": [2.37, 2.41, 2.49, 2.55, 2.6, 2.71, 2.76, 2.76], "Au": [2.9]}, "next_atom_beyond_those_A": 3.34, "Voronoi_volume_A3": 13.8, "from_the_nearest_Mo_site_A": 1.71}, "Au_to_that_A": 2.9, "host_atoms_well_off_their_sites": 1, "over_the_lowest_form_eV": {"r²SCAN": 0.53}}], "lowest_form_over_the_lowest_state_of_Au_here_eV": {"r²SCAN": 1.92, "PBEsol": 1.8, "RPBE": 1.77}, "main_hops": [{"hop": 1, "between_forms": ["C", "D"], "atoms_that_move_A": [["Au", 1.64], ["Mo", 1.51], ["Mo", 1.21], ["Mo", 0.96]], "Au_at_the_top": {"height_A": 0.0, "neighbours_A": {"Mo": [2.54, 2.54, 2.58, 2.58, 2.81, 2.81, 2.97, 2.97]}, "next_atom_beyond_those_A": 3.34, "Voronoi_volume_A3": 16.7, "Bader_charge_e": -1.09}, "top_over_its_two_ends_eV": {"r²SCAN": [0.44, 0.21]}, "top_over_the_lowest_form_eV": {"r²SCAN": 0.51}}, {"hop": 2, "between_forms": ["C", "H"], "atoms_that_move_A": [["Mo", 2.0], ["Au", 1.0], ["Mo", 0.91], ["Mo", 0.85]], "Au_at_the_top": {"height_A": 0.15, "neighbours_A": {"Mo": [2.68, 2.72, 2.76, 2.77, 2.8, 2.94, 2.97, 3.02, 3.1, 3.2, 3.21, 3.32]}, "next_atom_beyond_those_A": 3.58, "Voronoi_volume_A3": 18.3, "Bader_charge_e": -1.02}, "top_over_its_two_ends_eV": {"r²SCAN": [0.52, 0.14]}, "top_over_the_lowest_form_eV": {"r²SCAN": 0.59}}, {"hop": 3, "between_forms": ["D", "F"], "atoms_that_move_A": [["Au", 2.14], ["Mo", 1.43], ["Mo", 1.4], ["Mo", 0.88]], "Au_at_the_top": {"height_A": 0.09, "neighbours_A": {"Mo": [2.51, 2.53, 2.54, 2.56, 2.6, 2.62, 2.81, 2.95]}, "next_atom_beyond_those_A": 3.33, "Voronoi_volume_A3": 15.4, "Bader_charge_e": -1.25}, "top_over_its_two_ends_eV": {"r²SCAN": [0.31, 0.27]}, "top_over_the_lowest_form_eV": {"r²SCAN": 0.61}}, {"hop": 4, "between_forms": ["I", "H"], "atoms_that_move_A": [["Mo", 0.83]], "Mo_at_the_top": {"height_A": 1.29, "neighbours_A": {"Mo": [2.42, 2.42, 2.6, 2.64, 2.67, 2.85, 2.91, 2.93]}, "next_atom_beyond_those_A": 3.1, "Voronoi_volume_A3": 15.6, "Bader_charge_e": -0.06}, "top_over_its_two_ends_eV": {"r²SCAN": [0.08, 0.17]}, "top_over_the_lowest_form_eV": {"r²SCAN": 0.62}}, {"hop": 5, "between_forms": ["I", "H"], "atoms_that_move_A": [["Mo", 1.03], ["Mo", 0.83]], "Mo_at_the_top": {"height_A": 1.29, "neighbours_A": {"Mo": [2.42, 2.42, 2.59, 2.64, 2.68, 2.84, 2.91, 2.93]}, "next_atom_beyond_those_A": 3.1, "Voronoi_volume_A3": 15.6, "Bader_charge_e": -0.06}, "top_over_its_two_ends_eV": {"r²SCAN": [0.09, 0.18]}, "top_over_the_lowest_form_eV": {"r²SCAN": 0.63}}, {"hop": 6, "between_forms": ["E", "G"], "atoms_that_move_A": [["Mo", 2.0], ["Mo", 1.52], ["Au", 0.82]], "Au_at_the_top": {"height_A": 1.29, "neighbours_A": {"Mo": [2.56, 2.58, 2.62, 2.71, 2.79, 2.86, 2.9, 2.94, 3.0, 3.11, 3.15, 3.18]}, "next_atom_beyond_those_A": 4.02, "Voronoi_volume_A3": 16.1, "Bader_charge_e": -1.17}, "top_over_its_two_ends_eV": {"r²SCAN": [0.46, 0.42]}, "top_over_the_lowest_form_eV": {"r²SCAN": 0.78}}], "lowest_route_along_[001]": {"hops_in_a_repeat": 6, "repeat_A": {"[001]": 3.15, "[1-30]": 0.0}, "highest_hop": 5, "migration_barrier_eV": {"r²SCAN": 0.63, "PBEsol": 0.56, "RPBE": 0.51}}, "lowest_route_along_[1-30]": {"hops_in_a_repeat": 6, "repeat_A": {"[001]": 1.58, "[1-30]": 4.98}, "highest_hop": 6, "migration_barrier_eV": {"r²SCAN": 0.78, "PBEsol": 0.76, "RPBE": 0.76}}}], "result": {"in the perfect crystal": {"carried_in_r²SCAN_by": "Au in place of Mo, with one Mo vacancy", "activation_energy_eV": {"r²SCAN": 3.82, "PBEsol": 3.65, "RPBE": 3.4}}, "along [001]": {"carried_in_r²SCAN_by": "Au as an interstitial, or on a site beside an interstitial Mo atom", "activation_energy_eV": {"r²SCAN": 2.54, "PBEsol": 2.36, "RPBE": 2.28}}, "along [1-30]": {"carried_in_r²SCAN_by": "Au as an interstitial, or on a site beside an interstitial Mo atom", "activation_energy_eV": {"r²SCAN": 2.69, "PBEsol": 2.56, "RPBE": 2.53}}, "segregation_energy_eV_negative_if_bound": {"r²SCAN": -0.91, "PBEsol": -0.87, "RPBE": -0.87}, "easiest_top_over_the_lowest_state_in_the_perfect_crystal_eV": {"r²SCAN": 1.63, "PBEsol": 1.5, "RPBE": 1.42}, "easiest_direction_less_the_perfect_crystal_eV": {"r²SCAN": -1.28, "PBEsol": -1.29, "RPBE": -1.12}, "agreement": "The methods agree on the sign. In r²SCAN, PBEsol and RPBE the activation energy is lower along the boundary. They span 0.17 eV, or 13% of the largest.", "with_the_segregation_energy_counted": {"about": "That difference plus the segregation energy is the change in the activation energy of the flux of Au, while it's dilute and in equilibrium with the perfect crystal. A strongly bound one soon fills its sites, and then gains less.", "easiest_direction_less_the_perfect_crystal_eV": {"r²SCAN": -2.19, "PBEsol": -2.16, "RPBE": -1.98}, "agreement": "The methods agree on the sign. In r²SCAN, PBEsol and RPBE that flux has a lower activation energy along the boundary. They span 0.21 eV, or 10% of the largest."}, "log10_rates": {"about": "The common logarithm of (kT/h) exp(−E/kT), per second, with that activation energy as E. The prefactor is assumed, and entropies and correlation are left out, so it may be off by a few powers of ten.", "at_100_C": {"easiest direction": {"r²SCAN": -21.4, "PBEsol": -19.0, "RPBE": -17.9, "spread": 3.5}, "perfect crystal": {"r²SCAN": -38.7, "PBEsol": -36.4, "RPBE": -33.0, "spread": 5.7}}, "at_400_C": {"easiest direction": {"r²SCAN": -5.9, "PBEsol": -4.5, "RPBE": -3.9, "spread": 2.0}, "perfect crystal": {"r²SCAN": -15.5, "PBEsol": -14.2, "RPBE": -12.3, "spread": 3.2}}}}, "structures": {"of": "Au as an interstitial, or on a site beside an interstitial Mo atom, at the boundary, relaxed in r²SCAN", "cell_A": [[7.8769, 4.9818, 0.0], [-7.8769, 4.9818, 0.0], [0.0, 0.0, 26.3914]], "boundary_at_z_A": 13.2, "symbols": "Mo Mo Mo Mo Mo Mo Mo Mo Mo Mo Mo Mo Mo Mo Mo Mo Mo Mo Mo Mo Mo Mo Mo Mo Mo Mo Mo Mo Mo Mo Mo Mo Mo Mo Mo Mo Mo Mo Mo Mo Mo Mo Mo Mo Mo Mo Mo Mo Mo Mo Mo Mo Mo Mo Mo Mo Mo Mo Mo Mo Mo Mo Mo Mo Mo Mo Mo Mo Mo Mo Mo Mo Mo Mo Mo Mo Mo Mo Mo Mo Mo Mo Mo Mo Mo Mo Mo Mo Mo Mo Mo Mo Mo Mo Mo Mo Mo Mo Mo Mo Mo Mo Mo Mo Mo Mo Mo Mo Mo Mo Mo Mo Mo Mo Mo Mo Mo Mo Mo Mo Mo Mo Mo Mo Mo Mo Mo Mo Mo Mo Au", "lowest_form_A": [[-3.15, 9.43, 0.0], [-3.57, 6.48, 1.19], [-2.73, 6.48, 25.2], [0.0, 9.43, 0.0], [-0.42, 6.48, 1.19], [0.42, 6.48, 25.2], [1.58, 4.44, 0.0], [1.15, 1.5, 1.19], [2.0, 1.5, 25.2], [3.15, 9.43, 0.0], [2.73, 6.48, 1.19], [3.57, 6.48, 25.2], [6.3, 9.43, 0.0], [5.88, 6.48, 1.19], [6.72, 6.48, 25.2], [-1.92, 8.48, 2.09], [-1.96, 5.47, 3.08], [-3.55, 7.49, 4.08], [-1.99, 9.47, 5.06], [-2.01, 6.48, 6.04], [-3.6, 8.49, 7.04], [-3.63, 5.48, 7.99], [-2.06, 7.49, 8.99], [-0.51, 9.47, 10.04], [-3.74, 6.49, 10.78], [-2.13, 8.43, 11.99], [-0.69, 5.75, 13.53], [-1.12, 8.46, 14.44], [-2.58, 6.44, 15.58], [-2.67, 9.45, 16.37], [-1.08, 7.46, 17.42], [-2.67, 5.46, 18.4], [-2.7, 8.46, 19.34], [-1.14, 6.46, 20.36], [-1.16, 9.46, 21.33], [-2.75, 7.47, 22.3], [-4.34, 5.46, 23.31], [-1.23, 8.48, 24.3], [1.23, 8.48, 2.09], [1.19, 5.47, 3.09], [-0.4, 7.48, 4.09], [1.16, 9.47, 5.06], [1.14, 6.48, 6.05], [-0.46, 8.48, 7.06], [-0.47, 5.49, 8.04], [1.09, 7.48, 9.01], [2.6, 9.44, 10.01], [-0.52, 6.44, 11.01], [0.93, 8.39, 11.98], [1.89, 5.63, 13.33], [-3.08, 6.0, 13.14], [0.57, 6.5, 15.55], [0.46, 9.48, 16.39], [2.09, 7.48, 17.36], [0.48, 5.46, 18.38], [0.47, 8.47, 19.35], [2.01, 6.47, 20.33], [1.99, 9.46, 21.33], [0.4, 7.47, 22.31], [-1.19, 5.46, 23.31], [1.92, 8.47, 24.3], [2.8, 3.5, 2.09], [2.77, 0.49, 3.08], [1.18, 2.5, 4.08], [2.74, 4.49, 5.06], [2.72, 1.5, 6.04], [1.11, 3.51, 7.05], [1.1, 0.51, 8.02], [2.64, 2.52, 8.98], [4.26, 4.52, 10.02], [1.0, 1.57, 10.91], [2.69, 3.54, 11.97], [2.39, 0.81, 12.83], [3.7, 3.39, 14.38], [2.08, 1.4, 15.38], [2.09, 4.44, 16.34], [3.62, 2.48, 17.39], [2.04, 0.48, 18.35], [2.03, 3.47, 19.33], [3.58, 1.48, 20.35], [3.56, 4.47, 21.33], [1.97, 2.49, 22.3], [0.38, 0.48, 23.3], [3.5, 3.49, 24.3], [4.38, 8.48, 2.09], [4.34, 5.47, 3.09], [2.75, 7.48, 4.09], [4.31, 9.47, 5.05], [4.29, 6.48, 6.06], [2.69, 8.48, 7.05], [2.68, 5.5, 8.04], [4.24, 7.49, 9.02], [5.75, 9.48, 10.05], [2.71, 6.47, 11.0], [4.05, 8.47, 12.01], [4.72, 5.55, 13.19], [5.39, 8.47, 14.36], [3.66, 6.44, 15.4], [3.73, 9.48, 16.39], [5.23, 7.46, 17.36], [3.63, 5.48, 18.36], [3.61, 8.47, 19.34], [5.16, 6.47, 20.34], [5.14, 9.45, 21.34], [3.55, 7.47, 22.3], [1.96, 5.46, 23.3], [5.07, 8.47, 24.3], [7.53, 8.48, 2.1], [7.49, 5.47, 3.09], [5.9, 7.48, 4.09], [7.46, 9.47, 5.07], [7.44, 6.48, 6.05], [5.84, 8.49, 7.06], [5.83, 5.5, 8.04], [7.37, 7.5, 9.02], [8.95, 9.51, 10.04], [5.81, 6.5, 11.03], [7.25, 8.54, 12.0], [7.6, 5.54, 13.08], [8.53, 8.36, 14.33], [6.75, 6.46, 15.35], [6.86, 9.41, 16.36], [8.37, 7.45, 17.35], [6.76, 5.48, 18.34], [6.76, 8.46, 19.34], [8.31, 6.47, 20.33], [8.29, 9.45, 21.33], [6.7, 7.47, 22.3], [5.11, 5.46, 23.3], [8.22, 8.48, 24.3], [2.16, 8.48, 14.38]], "top_of_the_easiest_route_A": [[-3.15, 9.43, 0.0], [-3.57, 6.48, 1.19], [-2.73, 6.48, 25.2], [0.0, 9.43, 0.0], [-0.42, 6.48, 1.19], [0.42, 6.48, 25.2], [1.58, 4.44, 0.0], [1.15, 1.5, 1.19], [2.0, 1.5, 25.2], [3.15, 9.43, 0.0], [2.73, 6.48, 1.19], [3.57, 6.48, 25.2], [6.3, 9.43, 0.0], [5.88, 6.48, 1.19], [6.72, 6.48, 25.2], [-1.87, 8.5, 2.09], [-1.89, 5.5, 3.09], [-3.44, 7.53, 4.09], [-1.86, 9.52, 5.06], [-1.85, 6.54, 6.04], [-3.41, 8.55, 7.05], [-3.41, 5.57, 8.04], [-1.82, 7.57, 9.02], [-0.24, 9.59, 10.04], [-3.42, 6.6, 11.0], [-1.89, 8.57, 11.95], [2.9, 3.66, 11.92], [-1.21, 8.41, 14.42], [-2.92, 6.34, 15.45], [-2.9, 9.36, 16.37], [-1.32, 7.35, 17.35], [-2.87, 5.4, 18.38], [-2.88, 8.4, 19.34], [-1.3, 6.41, 20.33], [-1.29, 9.41, 21.33], [-2.85, 7.44, 22.3], [-4.41, 5.44, 23.31], [-1.27, 8.46, 24.3], [1.28, 8.5, 2.09], [1.26, 5.5, 3.09], [-0.29, 7.52, 4.09], [1.3, 9.52, 5.07], [1.3, 6.55, 6.05], [-0.27, 8.55, 7.05], [-0.26, 5.58, 8.02], [1.34, 7.58, 9.01], [2.9, 9.59, 10.02], [-0.22, 6.63, 10.97], [1.29, 8.56, 11.98], [1.64, 5.71, 13.1], [1.72, 8.39, 14.47], [0.21, 6.28, 15.34], [0.22, 9.35, 16.41], [1.79, 7.35, 17.38], [0.26, 5.38, 18.32], [0.26, 8.39, 19.35], [1.85, 6.41, 20.34], [1.86, 9.41, 21.34], [0.29, 7.44, 22.31], [-1.26, 5.44, 23.31], [1.88, 8.46, 24.3], [2.86, 3.52, 2.09], [2.84, 0.52, 3.09], [1.28, 2.54, 4.08], [2.87, 4.54, 5.06], [2.88, 1.56, 6.05], [1.31, 3.57, 7.03], [1.32, 0.6, 8.05], [2.9, 2.59, 9.01], [4.5, 4.61, 10.02], [1.35, 1.59, 11.04], [-0.11, 3.73, 11.75], [2.98, 0.76, 13.05], [3.65, 3.35, 14.33], [1.85, 1.3, 15.43], [1.86, 4.38, 16.34], [3.42, 2.42, 17.38], [1.81, 0.43, 18.41], [1.84, 3.43, 19.33], [3.43, 1.44, 20.35], [3.44, 4.43, 21.32], [1.87, 2.46, 22.3], [0.32, 0.46, 23.31], [3.45, 3.48, 24.3], [4.43, 8.5, 2.09], [4.41, 5.5, 3.09], [2.86, 7.52, 4.08], [4.44, 9.52, 5.06], [4.46, 6.54, 6.04], [2.89, 8.56, 7.04], [2.91, 5.58, 8.03], [4.48, 7.56, 9.01], [6.05, 9.6, 9.99], [2.95, 6.6, 11.03], [4.49, 8.61, 11.86], [4.7, 5.6, 13.2], [4.3, 8.66, 14.49], [3.34, 6.33, 15.38], [3.33, 9.4, 16.58], [4.95, 7.39, 17.36], [3.41, 5.4, 18.36], [3.42, 8.39, 19.39], [5.0, 6.41, 20.33], [5.02, 9.41, 21.33], [3.45, 7.44, 22.32], [1.89, 5.44, 23.3], [5.03, 8.46, 24.3], [7.58, 8.5, 2.09], [7.56, 5.5, 3.09], [6.01, 7.52, 4.09], [7.6, 9.52, 5.06], [7.61, 6.54, 6.05], [6.04, 8.55, 7.06], [6.05, 5.57, 8.03], [7.64, 7.56, 9.0], [9.25, 9.61, 9.96], [6.09, 6.55, 10.98], [6.39, 7.86, 13.56], [7.82, 5.56, 13.12], [8.82, 8.23, 14.16], [6.5, 6.3, 15.46], [6.54, 9.31, 16.26], [8.14, 7.39, 17.32], [6.56, 5.4, 18.37], [6.57, 8.4, 19.31], [8.15, 6.42, 20.33], [8.16, 9.41, 21.32], [6.6, 7.44, 22.3], [5.05, 5.44, 23.3], [8.18, 8.46, 24.3], [-1.69, 5.73, 13.12]]}, "notes_on_the_results": {"doubts": ["For Au as an interstitial, or on a site beside an interstitial Mo atom, at the boundary: at its highest point along [1-30] the two sides have sheared by 0.5 Å, which one defect couldn't do to a wide boundary, so that barrier may depend on the cell's width."]}, "run_times": ["search for forms and paths on the learned potential PET-MAD, 31 runs (127 to 131 atoms): 3 to 2,758 s each on 8 vCPUs (AMD EPYC, Intel Xeon).", "search for forms and paths on the learned potential PET-MAD, 2 runs (129 to 131 atoms): 999 to 3,590 s each on 16 vCPUs (AMD EPYC, Intel Xeon).", "force constants on the learned potential PET-MAD, from which DFT's optimiser starts, 21 runs (129 to 131 atoms): 27 to 187 s each on 8 vCPUs (AMD EPYC, Intel Xeon).", "r²SCAN relaxations of forms, paths and saddles in the DFT code, 31 runs (129 to 131 atoms): 13 to 232 s each on one H100.", "r²SCAN single point, with a search for lower electronic states, in the DFT code, 30 runs (127 to 131 atoms): 32 to 55 s each on one H100.", "PBEsol stresses of the perfect crystal, for its lattice, in the DFT code (1 atoms): 5 s on 16 vCPUs (AMD EPYC).", "PBEsol single point, with a search for lower electronic states, in the DFT code, 12 runs (127 to 131 atoms): 20 to 28 s each on one H100.", "RPBE stresses of the perfect crystal, for its lattice, in the DFT code (1 atoms): 4 s on 16 vCPUs (AMD EPYC).", "RPBE single point, with a search for lower electronic states, in the DFT code, 12 runs (127 to 131 atoms): 17 to 31 s each on one H100.", "r²SCAN single point, with a search for lower electronic states, in the DFT code, 2 runs (128 to 130 atoms): 265 to 606 s each on 16 vCPUs (AMD EPYC).", "PBEsol single point, with a search for lower electronic states, in the DFT code, 2 runs (128 to 130 atoms): 200 to 306 s each on 16 vCPUs (AMD EPYC).", "RPBE single point, with a search for lower electronic states, in the DFT code, 2 runs (128 to 130 atoms): 136 to 324 s each on 16 vCPUs (AMD EPYC).", "r²SCAN relaxations of forms, paths and saddles in the DFT code, 5 runs (127 to 128 atoms): 432 to 1,689 s each on 8 vCPUs (AMD EPYC 9755)."]}